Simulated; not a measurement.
{"material": "amorphous Ni₅₀B₃₈Ta₁₂", "nominal_atomic_percent": {"B": 38.0, "Ni": 50.0, "Ta": 12.0}, "how_its_cells_were_made": "The learned potential PET-MAD-S 1.6 cooled 6 melts of about 100 atoms (starting temperature 3200 to 3900 K) at 89 to 110 K/ps, with its pressure corrected to DFT's, to 45% of their starting temperature, and then to 300 K in a few ps. VASP, in r²SCAN at one k-point, without spin, then relaxed each glass's atoms and volume at 0 K. So fast a quench leaves more disorder than a real glass has, and the composition may really crystallise or unmix.", "cell": "Number 6 of 6. One cell's values scatter about the glass's.", "atoms_in_the_cell": {"B": 38, "Ni": 50, "Ta": 12}, "structure": {"method": "A learned potential's quench, relaxed in r²SCAN by VASP.", "cubic_cell_side_angstrom": 9.891, "positions_angstrom": {"B": [[3.08, 3.91, 2.68], [6.21, 0.95, 9.48], [8.01, 4.49, 6.32], [9.1, 3.47, 7.27], [0.2, 8.51, 5.63], [0.11, 3.24, 0.72], [5.41, 9.73, 2.67], [9.5, 8.54, 2.84], [4.42, 3.71, 3.79], [9.57, 5.72, 4.02], [2.09, 5.83, 7.21], [8.02, 1.35, 3.25], [7.21, 9.31, 5.58], [8.04, 0.85, 9.72], [2.67, 0.73, 3.29], [4.56, 8.37, 5.91], [1.46, 4.48, 6.23], [4.04, 1.84, 6.29], [6.53, 6.89, 3.79], [4.32, 7.08, 3.6], [3.35, 2.88, 9.24], [2.48, 8.37, 1.17], [8.81, 4.46, 3.09], [4.52, 6.23, 0.53], [1.05, 1.19, 3.45], [3.05, 2.78, 7.43], [2.34, 1.18, 6.44], [7.15, 8.39, 1.04], [0.12, 5.81, 0.18], [5.86, 2.23, 6.18], [7.86, 7.15, 7.99], [4.69, 3.71, 2.07], [1.27, 5.37, 4.69], [6.94, 4.65, 9.15], [9.45, 0.48, 2.77], [5.49, 9.67, 8.43], [9.31, 9.75, 8.83], [4.78, 2.33, 4.78]], "Ni": [[5.55, 0.27, 6.45], [0.77, 7.36, 3.97], [7.64, 5.37, 4.57], [3.44, 4.57, 6.28], [6.72, 5.8, 7.15], [3.63, 8.88, 2.83], [7.1, 6.62, 9.78], [5.6, 7.52, 1.86], [5.91, 4.82, 0.88], [1.48, 7.8, 7.09], [9.0, 9.22, 0.91], [5.17, 6.42, 5.31], [0.65, 0.16, 7.25], [8.28, 7.75, 4.7], [4.89, 2.53, 0.55], [4.94, 7.71, 9.18], [6.37, 0.99, 4.3], [8.82, 1.8, 1.33], [3.12, 5.42, 4.05], [9.7, 3.99, 5.13], [8.47, 4.45, 0.93], [4.4, 1.67, 2.81], [6.84, 3.49, 7.49], [3.18, 6.68, 1.96], [7.16, 2.73, 9.69], [2.11, 1.46, 8.71], [7.57, 9.18, 2.87], [1.42, 9.21, 9.55], [6.24, 8.06, 7.01], [8.65, 8.67, 6.96], [3.78, 0.34, 4.95], [9.59, 2.07, 8.96], [1.48, 9.85, 4.98], [5.7, 8.58, 4.34], [5.42, 5.4, 3.14], [6.54, 0.99, 1.57], [7.29, 8.92, 9.07], [9.52, 7.52, 9.04], [3.35, 4.49, 0.72], [0.86, 2.52, 6.74], [2.97, 7.72, 4.98], [0.75, 7.35, 1.44], [9.64, 2.6, 3.31], [7.79, 2.68, 5.33], [8.86, 0.36, 4.97], [4.95, 1.94, 8.12], [8.74, 5.15, 8.52], [1.32, 9.46, 2.34], [3.82, 6.86, 7.17], [5.75, 4.09, 5.36]], "Ta": [[1.05, 4.9, 2.2], [4.11, 0.08, 0.46], [7.73, 1.13, 7.41], [1.35, 4.15, 8.71], [1.99, 2.2, 1.39], [2.34, 2.75, 4.55], [9.64, 6.2, 6.43], [4.65, 4.74, 8.43], [2.34, 6.74, 9.36], [6.88, 3.28, 2.85], [8.27, 6.59, 2.22], [3.36, 9.34, 7.6]]}}, "density": {"method": "The volume that VASP's r²SCAN gave after the learned potential's quench.", "known_error": "Against 31 measured amorphous metals it was 3% high on average, and its root-mean-square error in a change was 9%.", "g_per_cm3": 9.47}, "resistivity": {"method": "Calculated by the Kubo–Greenwood formula, in r²SCAN without spin, by our plane-wave PAW DFT code, at 500 eV on a shifted 3×3×3 mesh. The formula's delta function is broadened to a half-width of 0.1 eV at 1/e of its height. The conductivity is averaged over the axes. The structure is VASP's relaxed one, with no thermal motion, so the temperature enters only by the Fermi function. Spin–orbit coupling, localisation beyond the cell, and a real sample's impurities, voids and surfaces are left out.", "known_error": "It narrowly missed our bar on 93 measured amorphous metals with under 40% of Mn, Fe and Co. It was about 10% low on average, and the root-mean-square error of the logarithm was 26% (32% among films), against 53% for one constant. By a split made afterwards, the 71 that are based on transition metals give 21% against 28%, with 83% of clearly different pairs in the right order, where our bar is 85%. All ten that measure over 300 µΩ cm came out at 0.4 to 0.7 of that. Only one of the 93 held nitrogen, and none was a boride or phosphide of an early transition metal.", "cautions": ["Some of these results are doubtful; see the notes after them."], "at_300_k_microohm_cm": 174.0, "at_other_broadenings_microohm_cm": {"0.05 eV": 209.0, "0.2 eV": 166.0, "0.4 eV": 166.0}, "notes_on_the_results": {"cautions": ["Halving or doubling the broadening changes it by over a fifth, so it isn't converged.", "Among the checked alloys that were calculated at 100 to 200 µΩ cm, one constant did as well as this method (22%), so a small difference from another such alloy may not be real."]}}, "density_of_states": {"method": "Our sums over the same levels, in r²SCAN without spin, by our plane-wave PAW DFT code, each broadened by exp(−x²/s²) with s = 0.15 eV, and counting both spins.", "known_error": "It wasn't checked against measurements. A measured Sommerfeld coefficient is larger than the bare one, by the electrons' coupling to vibrations and spins.", "at_the_fermi_level_per_ev_and_atom": 0.48}, "run_times": ["r²SCAN ground state and Kubo–Greenwood sums in our DFT code (100 atoms): 142 s on 16 vCPUs (AMD EPYC)."]}